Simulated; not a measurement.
{"formula": "Ca2N", "space_group": "P-3m1", "property": "Bader charges", "method": {"name": "r²SCAN+rVV10, with Bader's analysis of the density", "program": "our DFT code", "known_error": "In our tests on over 100 crystals, our DFT code's and VASP's mean charges of an element differed by 0.01 e in the median, and by about 0.3 e at most, in perchlorates, where our DFT code's match a calculation with all the electrons."}, "notes": ["A Bader charge is not an oxidation state: in a salt it's usually smaller, and in an alloy it also counts how the atoms share the space.", "Our own script averages the atoms' charges, and gives any maximum of the density on a bond between two like atoms of a non-metal or metalloid to those atoms.", "Electrons between the atoms, as in an electride, count as an atom's unless the density has a maximum there."], "values": {"mean_charges_e": {"Ca": 1.04, "N": -2.07}, "mean_basin_volumes_Å3": {"Ca": 24.6, "N": 22.2}}, "structure": {"cell": {"a": 3.578, "c": 6.429}, "sites": [["Ca", "2d", "1/3", "2/3", 0.1938], ["N", "1a", 0, 0, 0]], "relaxed_in": "r²SCAN+rVV10", "starting_structure": "a calculated one from the Alexandria database"}, "ground_state": {"method": "r²SCAN+rVV10", "program": "our DFT code", "energy_above_hull_meV_per_atom": 0, "magnetic_order": "none"}, "run_times": {"this_property": ["Our DFT code, r²SCAN+rVV10 single point with Bader charges (3 atoms, 3,600 k-points): 12 s on 4 vCPUs (AMD EPYC)."]}}